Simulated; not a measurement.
{"property": "capture of carriers at a defect's level", "host": "zinc-blende GaAs", "formula": "GaAs", "space_group": "F-43m", "defect": "C on a site of As next to a vacancy of Ga", "symbol": "C_As–v_Ga", "level": "(0/-1)", "method": "Every value is calculated by DFT, and not measured, in our plane-wave PAW DFT code. Each is under its method's name: the screened hybrid HSE06; DD-r²SCAN, which is r²SCAN with a share of 1/ε∞ = 0.086 of unscreened exact exchange; the middle-range hybrid HISS; or plain r²SCAN, whose gap is too narrow. The cell has 216 sites, on r²SCAN's lattice, with one mean-value k-point and smooth cutoffs centred on 390 eV (HSE06, DD-r²SCAN, HISS and r²SCAN). The defect's runs and the band edges take large frozen cores for As. Each charge's start came from a search of many sites, shapes and spins in r²SCAN and HSE06, on an earlier build. HSE06 relaxed those starts. To find two states that a downhill path joins, one charge's structure is then given the other charge and relaxed. Each method relaxed both states at those spins, and followed each along the line through the minima, with closed shells kept unpolarised. Lower electronic states were searched for at both minima's structures, and not at the other points. The points take a looser SCF tolerance than the default, which moved a test's energy by under 0.2 meV. Where the carrier leaves its orbital on the defect, the difference of the two curves is extended as a straight line. Levels have Kumagai and Oba's correction (Phys. Rev. B 89, 195205), and count from that method's own band edges. The ions beyond the cell are added, as a second vibration that a point charge displaces, to the relaxation energies, Huang–Rhys factors, light, barriers and cross-sections. Cross-sections follow Alkauskas, Yan and Van de Walle (Phys. Rev. B 90, 075202), on each method's anharmonic curves. All take HSE06's electron–phonon coupling with the bands within 26 meV of the edge, uncorrected for the cell's charge, and a point charge's Sommerfeld factor at HSE06's harmonic mean mass. That analysis is by our own code. There is no spin–orbit coupling, dispersion term, vibrational entropy or narrowing of the gap by vibrations.", "lab_check": {"result": "This kind missed most of the marks that were set before it was compared with measurements. Only its levels passed. The figures are HSE06's, mostly for Si, Ge and GaN, and no gate oxide or silicon nitride was checked.", "levels": "Passed in HSE06 and DD-r²SCAN, and missed in the other two. 55 of 57 were found, and missed by 0.13 eV on average (10% of the gap), and by up to 0.67. DD-r²SCAN's missed by 0.13, HISS's by 0.18 and r²SCAN's by 0.28. Differences within a host missed by 0.14 eV, which is 90% of their mean size, though those over 0.2 eV had the right sign in 93% of pairs. The only three in oxides (Ga₂O₃ and ZnO) were all about 0.4 eV too shallow (34 to 71% of their depth). HSE06's gaps of GaN and AlN are 8% too narrow, and the other hybrids' 5 to 16% too wide. Oxides' gaps may be further off.", "relaxation_energies": "Missed. 20 were too large by 0.17 eV on average (53% of the measured mean), as an offset and not a factor, and the other hybrids' were larger still. In GaN about 0.07 eV of that comes from how the measured ones are defined. Changes within a host were good to 28%, and those over 0.1 eV had the right sign in 96% of pairs. Ten phonon energies were 37% too low, largely as they leave out the ions beyond the cell.", "light": "Missed. All 16 energies were too low, by 0.45 eV on average (17%; DD-r²SCAN's missed by 12% and HISS's by 11%) and by up to 1.3 in ZnO, though changes over 0.2 eV within a host all had the right sign. Ten widths in GaN were within 11% on average, but their order was unreliable.", "cross_sections": "Missed badly. 30 of 44 got a value. The 16 that release under three times their relaxation energy were off by a median factor of 10, and by up to 10⁵. The other 14 were off by a median factor of about 6,000, and by up to 10¹⁰ or more, nearly all too low, as were all 7 at attractive centres.", "barriers": "Missed. The cross-sections' own had a value for only 11, which missed by 0.02 eV on average, or as much as their size. Of the 16 classical barriers on the curves, 8 were under 0.1 eV, and the rest were 0.12 to 2.3 eV. So a high barrier or a small cross-section here doesn't show that the real capture is slow."}, "known_error": "A random sample, of 69 levels of 25 defects, was repeated in HSE06 in a cell about twice as large, at one k-point. In gaps over 2 eV the levels moved by 0.3% of the gap on average, the relaxation energies by 1.5% of their mean and the barriers by 5% of theirs. In narrower gaps those were 1.3%, 7% and 27%, the last mostly in a few cases. Cross-sections typically moved under twofold, but at worst by over 10⁵ (in Ge). By the later, fuller set of those repeats, about one in nine distances between the minima, and one in seven Huang–Rhys factors, moved by 10% or more. Searching 26 crossings in all coordinates changed their barriers by about 20% of their mean, and lowered 5 by over 0.1 eV. In a small cell, VASP's HSE06 repeated 172 sums of the two relaxation energies to 0.3% of their mean in the wider gaps, and to 0.5% in the narrower. In one more it ended in another electronic state, and was 55% higher. A barrier that rests on an extended curve is rough. Searching 61 defects again, with three times the random moves, found a lower state at 7 of their 183 stable charges (4%).", "definitions": "Q is the mass-weighted distance along the straight line from the higher charge's minimum (x = 0) to the lower's (x = 1). A charge's relaxation energy is its energy at the other's structure above its own minimum. Its phonon energy is from the cell's curvature along Q about that minimum, and its Huang–Rhys factor counts the phonons in its relaxation. A barrier on the curves is the least classical energy at which the two states meet, with the carrier at its band's edge. Tunnelling or a crossing off the line can make a real activation energy far lower, and a repulsive centre's field adds to it. Marcus's is (released − λ)²/4λ, for the mean relaxation energy λ, where the two are within twofold. A capture is inverted if it releases more than the final charge's relaxation energy. Light's energies are vertical ones, between the level and that band's edge. They're given where they lie in the gap and both charges keep the carrier on the defect, and don't show that it glows. A width is at half height, for a Gaussian. It takes one vibration along the line for all those in the cell, and so is narrower than they would give wherever soft and stiff ones both take part. A cross-section is for direct capture by many phonons alone, into one final structure, and is the coefficient over √(3kT/m), with the density-of-states mass. It leaves out capture through excited or hydrogen-like states, other vibrations, Auger capture and light, so a real one can be far larger. The carrier is taken to be in its band, though many oxides trap holes by themselves. A host's atom between the sites, with an empty site beside it, has sometimes just swung aside by about 1 Å, with its bonds whole. A small v is a vacancy.", "notes_with_values_in_HSE06_unless_they_name_another_method": ["Some of these results are doubtful; see the notes after them."], "band_gap_eV": {"HSE06": 1.35, "DD-r²SCAN": 1.35, "HISS": 1.72, "r²SCAN": 0.96}, "level_above_valence_band_eV": {"HSE06": 1.13, "DD-r²SCAN": 1.08, "HISS": 1.37, "r²SCAN": 0.85}, "distance_between_the_minima_u½Å": {"HSE06": 5.57, "DD-r²SCAN": 5.41, "HISS": 5.02, "r²SCAN": 5.61}, "longest_move_of_an_atom_Å": {"HSE06": 0.61, "DD-r²SCAN": 0.59, "HISS": 0.56, "r²SCAN": 0.61}, "part_of_each_relaxation_energy_from_ions_beyond_the_cell_eV": 0.01, "states": [{"charge": 0, "net_spin_μB": 0, "structure_in_HSE06": "One As lies between the sites, with 1 C at 2.00 Å, 2 As at 2.51 to 2.52 Å and 3 Ga at 2.74 to 3.22 Å. One C lies on a 4-fold site of As, with 1 As at 2.00 Å and 3 Ga at 2.05 to 2.12 Å. A 4-fold site of Ga is empty, 1.32 Å from the As and 2.52 Å from the C. A 4-fold site of As is empty, 3.74 Å from the As and 4.12 Å from the C. The two empty sites are 2.45 Å apart. Those two atoms are 2.00 Å apart. Of the host's other atoms, these have drawn together: Ga–Ga from 4.01 to 2.87 Å.", "relaxation_energy_eV": {"HSE06": 0.39, "DD-r²SCAN": 0.39, "HISS": 0.44, "r²SCAN": 0.36}, "phonon_energy_meV": {"HSE06": 11, "DD-r²SCAN": 12, "HISS": 13, "r²SCAN": 11}, "Huang_Rhys_factor": {"HSE06": 33.0, "DD-r²SCAN": 32.0, "HISS": 33.0, "r²SCAN": 31.0}}, {"charge": -1, "net_spin_μB": 1, "structure_in_HSE06": "One As lies between the sites, with 1 C at 2.00 Å, 2 As at 2.51 to 2.52 Å and 3 Ga at 2.74 to 3.22 Å. One C lies on a 4-fold site of As, with 1 As at 2.00 Å and 3 Ga at 2.05 to 2.12 Å. A 4-fold site of Ga is empty, 1.31 Å from the As and 2.52 Å from the C. A 4-fold site of As is empty, 3.73 Å from the As and 4.12 Å from the C. The two empty sites are 2.45 Å apart. Those two atoms are 2.00 Å apart. Of the host's other atoms, these have drawn together: Ga–Ga from 4.01 to 2.80 Å.", "relaxation_energy_eV": {"HSE06": 0.48, "DD-r²SCAN": 0.5, "HISS": 0.49, "r²SCAN": 0.46}, "phonon_energy_meV": {"HSE06": 12, "DD-r²SCAN": 12, "HISS": 14, "r²SCAN": 12}, "Huang_Rhys_factor": {"HSE06": 40.0, "DD-r²SCAN": 39.0, "HISS": 36.0, "r²SCAN": 39.0}}], "electron_capture": {"reaction": "C_As–v_Ga(0) + e⁻ → C_As–v_Ga(-1)", "centre": "neutral", "energy_released_eV": {"HSE06": 0.22, "DD-r²SCAN": 0.27, "HISS": 0.35, "r²SCAN": 0.11}, "barrier_on_the_curves_eV": {"HSE06": 0.04, "DD-r²SCAN": 0.03, "HISS": 0.01, "r²SCAN": 0.07}, "Marcus's_barrier_eV": {"HSE06": 0.03, "DD-r²SCAN": 0.02, "HISS": 0.01, "r²SCAN": 0.05}, "absorbed_light_that_frees_the_carrier_eV": {"HSE06": 0.61, "DD-r²SCAN": 0.66, "HISS": 0.78, "r²SCAN": 0.47}, "direct_multiphonon_cross_section_at_300_K_cm²": {"HSE06": 1.3e-15, "DD-r²SCAN": 2.1e-15, "HISS": 4e-15, "r²SCAN": 3e-16}, "its_range_among_the_hybrids_in_decades": 0.5, "in_HSE06": {"coupling_eV_per_u½Å": 0.012, "coupling_taken_at": "C_As–v_Ga(-1)", "Sommerfeld_factor_at_300_K": 1.0, "coefficient_at_300_K_cm³_per_s": 6e-08, "cross_section_cm²": {"150 K": 6e-16, "450 K": 1.4e-15}, "its_activation_energy_near_300_K_eV": 0.01}}, "hole_capture": {"reaction": "C_As–v_Ga(-1) + h⁺ → C_As–v_Ga(0)", "centre": "attractive", "energy_released_eV": {"HSE06": 1.13, "DD-r²SCAN": 1.08, "HISS": 1.37, "r²SCAN": 0.85}, "barrier_rests_on_an_extended_curve_in": "HISS", "barrier_on_the_curves_eV": {"HSE06": "not found, as the level stops moving", "DD-r²SCAN": "not found, as the level stops moving", "HISS": "1.4 to 2.2, by where the extension begins", "r²SCAN": "not found, as the level stops moving"}, "Marcus's_barrier_eV": {"HSE06": 0.28, "DD-r²SCAN": 0.23, "HISS": 0.44, "r²SCAN": 0.12}, "emitted_light_eV": {"HSE06": 0.74, "DD-r²SCAN": 0.69, "HISS": 0.94, "r²SCAN": 0.49}, "its_width_at_0_K_eV": {"HSE06": 0.13, "DD-r²SCAN": 0.13, "HISS": 0.15, "r²SCAN": 0.12}, "no_cross_section": "The curves give none."}, "agreement_between_methods": {"the_level_lies": {"in the gap's upper half": "HSE06, DD-r²SCAN, HISS and r²SCAN"}, "the_electron's_capture_is": {"not inverted": "HSE06, DD-r²SCAN, HISS and r²SCAN"}, "the_hole's_capture_is": {"inverted": "HSE06, DD-r²SCAN, HISS and r²SCAN"}, "range_of_λ_among_the_hybrids_as_percent_of_its_mean": 7}, "atoms_in_HSE06": {"orbital_that_takes_the_carrier": "By Löwdin's projections at x = 0.5 and one k-point, which can make like atoms differ, it has 42% on Ga6 (mostly p), and 15% on the half of the atoms that is furthest from the defect.", "bonds_and_near_distances_that_change_most_Å_from_0_to_-1": ["As5–Ga6 2.397 → 2.490", "Ga6–As6 2.405 → 2.489", "Ga6–As7 2.403 → 2.486", "Ga1–Ga2 2.871 → 2.801", "As4–Ga1 2.505 → 2.542", "As7–Ga7 2.482 → 2.449"], "columns": "atom | place at x = 0, in Å from the defect's middle | move to x = 1, in Å | moments at x = 0 and 1, in μB | Bader charges likewise", "nearest_atoms": ["As1 | 0.64 0.64 -1.02 | 0.00 -0.01 0.01 | 0.00 0.00 | 0.32 0.32", "C1 | 1.26 1.25 0.78 | 0.00 -0.01 0.01 | 0.00 0.00 | -1.36 -1.36", "Ga1 | -3.04 -2.68 -0.14 | 0.05 0.02 0.07 | 0.00 0.05 | 0.54 0.55", "Ga2 | -3.02 -0.64 1.88 | -0.01 -0.01 0.00 | 0.00 0.06 | 0.56 0.58", "Ga3 | 2.39 0.01 1.95 | -0.04 -0.03 0.04 | 0.00 0.00 | 0.99 0.98", "Ga4 | -0.03 2.31 1.97 | 0.00 -0.01 0.00 | 0.00 0.00 | 0.98 0.98", "Ga5 | 2.52 2.52 -0.36 | 0.00 -0.01 0.01 | 0.00 0.00 | 0.95 0.95", "As2 | -1.64 1.19 -1.94 | 0.00 -0.01 0.01 | 0.00 0.00 | -0.63 -0.64", "As3 | 1.20 -1.63 -1.94 | 0.01 -0.01 0.01 | 0.00 0.00 | -0.63 -0.63", "Ga6 | -0.01 -3.31 2.50 | -0.38 0.30 -0.37 | 0.00 0.35 | 0.75 0.54", "As4 | -4.48 -1.66 -1.92 | 0.02 -0.02 0.02 | 0.00 0.03 | -0.81 -0.81", "As5 | 1.21 -1.55 3.57 | -0.06 -0.06 -0.06 | 0.00 0.06 | -0.81 -0.81", "As6 | 1.20 -4.51 0.81 | -0.04 0.04 0.05 | 0.00 0.06 | -0.81 -0.81", "As7 | -1.71 -4.52 3.69 | 0.05 0.03 -0.03 | 0.00 0.06 | -0.81 -0.82", "Ga7 | -0.23 -5.93 5.10 | -0.01 0.03 -0.03 | 0.00 0.02 | 0.81 0.81"]}, "curves_in_HSE06": {"columns": "x | Q in u½Å | the cell's energy in eV above its own minimum, of C_As–v_Ga(0) | of C_As–v_Ga(-1). Brackets mark a point that the curve leaves out, as one charge's electrons are changing their state there or before it, and a dash one that wasn't obtained.", "points": ["-1.97 | -10.96 | 2.375 | –", "-1.48 | -8.22 | 1.318 | –", "-0.98 | -5.48 | 0.560 | –", "-0.49 | -2.74 | 0.130 | (0.699)", "0.00 | 0.00 | 0.000 | 0.469", "0.17 | 0.93 | 0.013 | 0.344", "0.33 | 1.86 | 0.049 | 0.228", "0.50 | 2.78 | 0.106 | 0.131", "0.67 | 3.71 | 0.181 | 0.059", "0.83 | 4.64 | 0.271 | 0.015", "1.00 | 5.57 | 0.374 | 0.000", "1.49 | 8.31 | 0.757 | 0.129", "1.99 | 11.05 | 1.306 | 0.530", "2.48 | 13.79 | (2.141) | 1.281", "2.97 | 16.53 | (3.482) | 2.559"]}, "host_crystal": {"primitive_cell_Å": ["2.8340 -2.8341 0.0000", "-2.8340 0.0000 -2.8340", "2.8340 2.8341 0.0000"], "supercell_matrix": [[3, 6, 3], [3, 0, 3], [3, 0, -3]], "nearest_image_Å": 17, "means_over_directions_in_r²SCAN": {"optical_permittivity": 11.67, "static_permittivity": 13.6, "mean_longitudinal_optical_phonon_meV": 36}, "masses_of_one_band_and_valley_in_HSE06": {"electron": {"density_of_states": 0.061, "harmonic_mean": 0.061}, "hole": {"density_of_states": 0.58, "harmonic_mean": 0.13}}}, "notes_on_the_results": {"notes_with_values_in_HSE06_unless_they_name_another_method": ["The search for starts, in HSE06 or r²SCAN, met a state well under its own lowest C_As–v_Ga(0), at this charge or another, in which the host had rearranged further or another defect had formed. That state wasn't taken as a start.", "This C_As–v_Ga(-1) lies 0.96 eV above the lowest that was found at that charge, and so is metastable. The level between the two charges' lowest states is at 0.17 eV from the valence band's edge.", "In the search for starts this pair at -1 lay above its separated parts at every Fermi level, so there it isn't bound, and would last only while they can't move.", "In HSE06, DD-r²SCAN and r²SCAN the level stops moving along the line before it reaches the valence band. An excited state, which an extended curve may follow, or other motions could still take it there, so this doesn't show that holes are captured slowly.", "In HSE06 and r²SCAN an atom moves by over 0.6 Å, so one straight vibration describes the change only roughly.", "In this host bonds that should be equal can come out slightly unequal. "]}, "run_times": ["HSE06 relaxation and search for lower electronic states in our DFT code, 4 runs (215 atoms): 33 to 59 s each on one H100.", "HSE06 in our DFT code: both charges' relaxations, the points of both curves, and the searches for lower electronic states (215 atoms): 336 s on one H100.", "HSE06 relaxation of the perfect supercell, and band edges in the primitive cell, in our DFT code (216 atoms): 14 s on one H200.", "HSE06 electron–phonon couplings with the band edges in our DFT code (215 atoms): 309 s on one H100.", "DD-r²SCAN in our DFT code: both charges' relaxations, the points of both curves, and the searches for lower electronic states (215 atoms): 346 s on one H100.", "DD-r²SCAN relaxation of the perfect supercell, and band edges in the primitive cell, in our DFT code (216 atoms): 16 s on one H200.", "HISS in our DFT code: both charges' relaxations, the points of both curves, and the searches for lower electronic states (215 atoms): 367 s on one H100.", "HISS relaxation of the perfect supercell, and band edges in the primitive cell, in our DFT code (216 atoms): 31 s on one H200.", "r²SCAN in our DFT code: both charges' relaxations, the points of both curves, and the searches for lower electronic states (215 atoms): 2,224 s on 32 vCPUs (AMD EPYC 9755).", "r²SCAN relaxation of the perfect supercell, and band edges in the primitive cell, in our DFT code (216 atoms): 43 s on 32 vCPUs (Intel Xeon)."]}